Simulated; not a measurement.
{"formula": "Ti4Co5Ga", "space_group": "P4/mmm", "property": "relaxed structure and formation energy", "method": {"name": "r²SCAN", "program": "dft", "known_error": "On magnetic metals in our tests, it missed measured formation enthalpies by 0.08 eV per atom and volumes by 2% on average. Its competing phases and elements may have used any of our builds. Put on one zero, their energies agreed within 0.13 meV per atom in nine of ten, but about one magnetic run in fifty ended in another state."}, "notes": ["A learned potential took the relaxation's first steps, and DFT finished it. No distortion of lower symmetry was looked for, except any that an order of spins or orbitals brings, so the crystal may be unstable against one.", "The hull is built from a list of measured and predicted phases of these elements, in the same method. Most of those were relaxed by a learned potential and then loosely by DFT, which in a few left the potential's cell as it was.", "In our tests the cohesive energies of 22 transition metals missed by 0.4 eV per atom on average, and a compound carries its elements' errors in proportion.", "The states at the Fermi level are averaged over about 0.1 eV.", "A label such as Ti1 counts that element's sites, in the structure's order.", "The formation energy is relative to ω-Ti (lower in r²SCAN than its usual form), ferromagnetic fcc Co (lower in r²SCAN than its usual form) and α-Ga.", "Our list of phases has no other structure of this formula, so none was compared.", "r²SCAN puts the magnetic metals Cr, Fe and Co too low in energy beside many of their compounds, so one that has been made can seem unstable, most of all where that element is among its competing phases. In our tests, the formation energies of CoSb, Co₂P, Zr₂Co, HfCo₂, FeGe, FeSi and Cr₃Si lay about 0.1 to 0.2 eV per atom above measured ones, but those of Pt's alloys with Cr or Fe (CrPt₃, FePt, FePt₃ and Fe₃Pt) lay about as far below.", "r²SCAN can give a metal moments that are too large, or that the real one lacks, and can choose the wrong order."], "values": {"formation_energy_eV_per_atom": -0.395, "energy_above_hull_meV_per_atom": 57, "cohesive_energy_eV_per_atom": 4.92, "band_gap_eV": 0.0, "states_at_fermi_level_per_eV_per_atom": 0.47, "unenhanced_sommerfeld_coefficient_mJ_per_K2_per_mol_of_atoms": 1.11, "density_g_per_cm3": 7.1, "volume_Å3_per_atom": 13.0, "magnetic_order": "ferromagnetic", "kind_of_order_is_decided_in_this_method": true, "net_moment_μB_per_formula_unit": 4.0, "dimensions_of_bonding": 3, "is_polar": false, "nearest_neighbours_Å": {"Ti–Co": 2.52, "Co–Ga": 2.54}, "neighbours": {"Ti1": "8 Co (4 at 2.58 and 4 at 2.59 Å) and 6 Ti (4 at 2.97 and 2 at 3.01 Å)", "Ti2": "8 Co (4 at 2.52 and 4 at 2.60 Å), 1 Ga at 2.83 Å and 5 Ti (4 at 2.97 and 1 at 3.01 Å)", "Co1": "8 Ti at 2.59 Å and 6 Co (4 at 2.97 and 2 at 3.00 Å)", "Co2": "8 Ti (4 at 2.58 and 4 at 2.60 Å) and 6 Co (1 at 2.92, 4 at 2.97 and 1 at 3.00 Å)", "Co3": "4 Ti at 2.52 Å, 4 Ga at 2.54 Å and 6 Co (1 at 2.86, 1 at 2.92 and 4 at 2.97 Å)", "Ga": "8 Co at 2.54 Å, 2 Ti at 2.83 Å and 4 Ga at 2.97 Å"}, "lowest_mixture_of_other_formulas": [{"formula": "Ti3Co4Ga", "space_group": "R-3m", "share_of_atoms": 0.8, "formation_energy_eV_per_atom": -0.463, "structure_is_from": "Alexandria"}, {"formula": "TiCo", "space_group": "Pm-3m", "share_of_atoms": 0.2, "formation_energy_eV_per_atom": -0.408, "structure_is_from": "the Materials Project"}], "energy_above_that_mixture_meV_per_atom": 57}, "structure": {"cell": {"a": 2.974, "c": 14.688}, "sites": [["Ti", "2g", 0, 0, 0.1025], ["Ti", "2g", 0, 0, 0.3076], ["Co", "1c", 0.5, 0.5, 0], ["Co", "2h", 0.5, 0.5, 0.2039], ["Co", "2h", 0.5, 0.5, 0.4027], ["Ga", "1b", 0, 0, 0.5]], "relaxed_in": "r²SCAN", "before_relaxation": {"source": "a calculated one from the Alexandria database", "space_group": "P4/mmm", "cell": {"a": 2.981, "c": 14.585}, "sites": [["Ti", "2g", 0, 0, 0.1019], ["Ti", "2g", 0, 0, 0.307], ["Co", "1c", 0.5, 0.5, 0], ["Co", "2h", 0.5, 0.5, 0.2057], ["Co", "2h", 0.5, 0.5, 0.4028], ["Ga", "1b", 0, 0, 0.5]]}}, "run_times": {"relaxation_and_ground_state": ["The learned potential PET-OMat, first guess at the structure, which DFT may not use (10 atoms): 13 s on 4 vCPUs (AMD EPYC).", "r²SCAN single point, 11 runs (10 atoms): from 11 s (64 k-points, spin-polarised) to 40 s (676 k-points, spin-polarised) on 4 vCPUs (AMD EPYC), summing to 4.2 min.", "r²SCAN single point, 23 runs (spin-polarised): from 11 s (20 atoms, 196 k-points, light settings) to 56 s (40 atoms, 128 k-points, light settings) on 16 vCPUs (AMD EPYC), summing to 8.6 min.", "r²SCAN relaxation, 5 runs (spin-polarised): from 11 s (10 atoms, 324 k-points, 5 steps) to 50 s (20 atoms, 140 k-points, 7 steps) on 16 vCPUs (AMD EPYC), summing to 1.9 min.", "r²SCAN single point with band energies (10 atoms, 676 k-points, bands at 175 k-points, spin-polarised): 21 s on 16 vCPUs (AMD EPYC).", "Together these used 3.2 vCPU-hours."]}}